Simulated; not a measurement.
{"formula": "MgZn2S3", "space_group": "Cmc2_1", "property": "piezoelectric response", "method": {"name": "r²SCAN, from the Berry phases and stresses of strained cells, the Born charges and the vibrations at Γ, at 0 K", "program": "dft", "known_error": "In our tests of r²SCAN on three crystals like wurtzite, d₃₃ was 2 to 20% from the measured one, and a soft crystal's coefficients, or those whose electrons' and atoms' parts largely cancel, can be much further off."}, "notes": ["The coefficients are the independent ones of one domain, in Voigt's notation, with x along a and y in the plane of a and b. e is for a held strain, and d for a free crystal.", "The remaining notes are on the crystal's structure and ground state.", "The gap in r²SCAN is typically 20 to 30% too narrow, by our tests."], "structure": {"cell": {"a": 11.644, "b": 6.723, "c": 6.317}, "sites": [["Mg", "4a", 0, 0.1704, 0], ["Zn", "8b", 0.1686, 0.3349, 0.4986], ["S", "4a", 0, 0.1779, 0.6125], ["S", "8b", 0.1726, 0.3394, 0.1278]], "relaxed_in": "r²SCAN", "starting_structure": "a calculated one from the Alexandria database"}, "values": {"largest_longitudinal_e_C_per_m2": 0.35, "largest_longitudinal_d_pC_per_N": 4.5, "largest_shear_d_pC_per_N": 6.7, "size_of_hydrostatic_d_pC_per_N": 0.3, "largest_longitudinal_g_mV_m_per_N": 60.9, "largest_thickness_coupling_k2_percent": 1.3, "largest_shear_thickness_coupling_k2_percent": 2.2, "largest_clamped_film_e31f_C_per_m2": 0.32, "largest_harvesting_figure_GPa": 1.4, "e_C_per_m2": {"e15": 0.15, "e24": 0.14, "e31": 0.19, "e32": 0.2, "e33": -0.35}, "d_pC_per_N": {"d15": 6.3, "d24": 5.4, "d31": 2.3, "d32": 2.4, "d33": -4.5}, "elastic_constants_GPa": {"C11": 112, "C12": 56.3, "C13": 45.5, "C22": 112, "C23": 45.9, "C33": 125, "C44": 26.2, "C55": 24.5, "C66": 27.4}}, "ground_state": {"method": "r²SCAN", "program": "dft", "energy_above_hull_meV_per_atom": 17, "magnetic_order": "none"}, "notes_on_the_results": {"notes": ["The longitudinal e is largest in size along c, at −0.35 C/m². Of that, +0.60 comes from the electrons with the atoms held, and −0.95 from the atoms' shifts, to which the vibration at 280 cm⁻¹ (72% S and 23% Zn, by kinetic energy) gives −0.63.", "A plate's most nearly longitudinal thickness vibration has a coupling k² of up to 1.3%, with the plate's normal along c. Along it, the static permittivity with the cell held is 8.0, and the stiffness against stretching is 125 GPa. A shear thickness vibration's k² is up to 2.2%, with the normal along (x, y, z) = (0.53, 0.00, 0.85). Its motion is along (x, y, z) = (0.90, 0.00, −0.44), with an e of 0.23 C/m² in size and a stiffness at zero field of 33.4 GPa. The static permittivity along that normal is 7.9.", "In a film that its substrate holds in the plane, the transverse coefficient e₃₁,f, which is the charge on its faces for a stretch in the plane, is up to 0.32 C/m² in size, with the film's normal along c. With that normal, e₃₁,f is +0.32 C/m² for any stretch in the plane. Of the +0.32, −0.52 comes from the electrons with the atoms held, and +0.84 from the atoms' shifts, to which the vibration at 280 cm⁻¹ (72% S and 23% Zn, by kinetic energy) gives +0.73. The harvesting figure e₃₁,f²/ε is up to 1.4 GPa, with the normal along c, where the film's relative permittivity is 8.1.", "In size, the largest longitudinal d is 4.5 pC/N, along c. The largest voltage coefficient g of a plate with electrodes on its faces, which is d over the free crystal's permittivity, both along its normal, is 60.9 mV m/N, along c. The largest shear coefficient of any cut is 6.7 pC/N in size, with the field along (x, y, z) = (0.50, 0.00, 0.86), and the shear in a plane that contains the field. The hydrostatic coefficient, which is the polarisation that an equal pressure on all sides gives, is 0.3 pC/N in size. For a field along the polar axis, in whichever sense gives the larger result, the least of the three principal strain coefficients is −2.4 pC/N."]}, "run_times": {"this_property": ["r²SCAN DFPT Γ-point phonons, permittivity and Born charges with their ground state (12 atoms, 36 k-points, further k-points of its own for the field's response): 35 s on 16 vCPUs (AMD EPYC).", "r²SCAN single point with Berry-phase polarisation, 7 runs (12 atoms, 4×4×4 k-mesh): 23 to 32 s each on 4 vCPUs (AMD EPYC), summing to 3.4 min.", "Together these used 23 vCPU-minutes."]}}